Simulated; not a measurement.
{"formula": "LaScO3", "space_group": "Pnma", "property": "Seebeck coefficient against doping and temperature", "of": {"carriers": "holes"}, "method": {"name": "Boltzmann equation at a constant relaxation time, on HSE06's bands with spin–orbit coupling, as our own script fitted them to its levels and r²SCAN's", "program": "The DFT code and BoltzTraP2 26.3.1", "known_error": "In our only tests with gaps over 1 eV in r²SCAN, on three oxides and TiCoSb, whose gaps reach 2.2 eV, it fell short of all 14 measured coefficients, typically by a third. Our checks add no k-points between the lines that a note describes, so a value can occasionally be off by several times what they show, above all where many bands cross near an edge, as in a supercell."}, "notes": ["Each mass is that of one parabolic band with as many holes and the same conductivity or Seebeck coefficient.", "The values without an axis are for grains of all orientations side by side.", "While one sign of carrier conducts, the coefficient depends on how the relaxation time changes with energy, and not on its length. The second set of values has scattering in proportion to the density of states, which in doped crystals missed measurements by more, nearly always falling short, and sometimes had the wrong sign.", "Doping only moves the Fermi level in the static crystal's bands, which is crude at 10²¹ per cm³. Phonon drag and polarons are left out, and whether the crystal can be so doped or so heated isn't calculated.", "The remaining notes are on the crystal's structure and ground state.", "The gap in r²SCAN is typically 20 to 30% too narrow, by our tests."], "caution": "Some of these results are doubtful; see the notes after them.", "values": {"net_doping_per_cm3": [1e+18, 1e+19, 1e+20, 1e+21], "seebeck_coefficient_microvolt_per_K": {"300 K": [670, 473, 286, 134], "600 K": [799, 601, 404, 218], "900 K": [855, 657, 459, 265]}, "seebeck_coefficient_with_scattering_by_density_of_states_microvolt_per_K": {"300 K": [533, 336, 155, 36], "600 K": [684, 486, 290, 115], "900 K": [764, 566, 369, 182]}, "seebeck_coefficient_by_axis_microvolt_per_K": {"a": {"300 K": [658, 461, 274, 123], "600 K": [788, 590, 393, 208], "900 K": [848, 650, 452, 258]}, "b": {"300 K": [681, 484, 296, 138], "600 K": [805, 607, 410, 222], "900 K": [858, 660, 462, 267]}, "c": {"300 K": [682, 485, 297, 149], "600 K": [811, 613, 416, 228], "900 K": [865, 666, 468, 273]}}, "conductivity_over_relaxation_time_1e18_per_ohm_m_s": {"300 K": [0.012, 0.12, 1.1, 8.7], "600 K": [0.0067, 0.067, 0.66, 5.8], "900 K": [0.0047, 0.047, 0.46, 4.3]}, "conductivity_over_relaxation_time_by_axis_1e18_per_ohm_m_s": {"a": {"300 K": [0.017, 0.17, 1.6, 12], "600 K": [0.0087, 0.087, 0.86, 7.4], "900 K": [0.0058, 0.058, 0.58, 5.4]}, "b": {"300 K": [0.012, 0.12, 1.1, 9.4], "600 K": [0.0071, 0.071, 0.71, 6.4], "900 K": [0.0051, 0.051, 0.51, 4.8]}, "c": {"300 K": [0.0068, 0.068, 0.65, 5.3], "600 K": [0.0042, 0.042, 0.41, 3.8], "900 K": [0.0031, 0.031, 0.31, 2.9]}}, "fermi_level_below_the_valence_band_top_eV": {"300 K": [-0.12, -0.06, 0.0, 0.08], "600 K": [-0.34, -0.22, -0.1, 0.02], "900 K": [-0.59, -0.41, -0.23, -0.05]}, "conductivity_mass_in_electron_masses": {"300 K": [2.3, 2.4, 2.5, 3.2], "600 K": [4.2, 4.2, 4.3, 4.8], "900 K": [6.0, 6.0, 6.1, 6.5]}, "seebeck_mass_in_electron_masses": {"300 K": [3.9, 4.0, 4.2, 5.2], "600 K": [5.3, 5.3, 5.4, 5.6], "900 K": [5.5, 5.5, 5.5, 5.5]}, "highest_power_factor_over_relaxation_time_1e10_W_per_m_K2_s": {"300 K": 16, "600 K": 28, "900 K": 30}, "doping_at_that_power_factor_per_cm3": {"300 K": 1e+21, "600 K": 1e+21, "900 K": 1e+21}, "seebeck_coefficient_at_that_power_factor_microvolt_per_K": {"300 K": 136, "600 K": 218, "900 K": 265}, "gap_of_these_bands_eV": 5.83}, "structure": {"cell": {"a": 5.795, "b": 8.097, "c": 5.678}, "sites": [["La", "4c", 0.0439, 0.25, 0.4891], ["Sc", "4a", 0, 0, 0], ["O", "4c", 0.4678, 0.25, 0.5979], ["O", "8d", 0.2041, 0.5521, 0.7042]], "relaxed_in": "r²SCAN", "starting_structure": "a measured one from the Crystallography Open Database"}, "ground_state": {"method": "r²SCAN", "program": "dft", "energy_above_hull_meV_per_atom": 0, "magnetic_order": "none"}, "notes_on_the_results": {"notes": ["The bands are r²SCAN's, corrected by a fit to HSE06's own levels at 50 k-points. Near the edges the fit misses a point that is left out of it by about 11 meV, on average.", "The bands have a gap of 5.83 eV, against a gap of 4.49 eV in r²SCAN with spin–orbit coupling. HSE06 places f bands only roughly, so these results would be unreliable if the narrow f bands of La lay near a band edge, which this calculation doesn't tell.", "Within 0.3 eV of their top, the valence bands have maxima at Γ (one valley), at Γ (one valley, 0.04 eV lower), at the zone-boundary point k = (0.5, 0, 0) (one valley, shared by 2 bands, 0.11 eV lower), at a point near k = (0, 0, 0.15) (2 valleys, 0.12 eV lower) and further off at other points. Here k is in the reciprocal axes of the conventional cell. Valleys with a barrier of under 15 meV between them count as one. Where two bands cross, the interpolation can make the crossing look like a valley.", "The sums count the calculated bands' states within 1.2 eV of the band edges, with BoltzTraP2's limit on the Fermi function's argument (fd._FD_XMAX) set to 60. For the second set, our script finds the mean squared velocity at each energy in bins of 0.005 meV, on up to eight randomly shifted k-meshes.", "BoltzTraP2 interpolated the bands from 293 k-points that symmetry leaves distinct, and misses further points near the edges by about 2 meV. The crystal's lattice planes lie up to 8.1 Å apart, so each k-point near a band edge was put on a line of 12 across the zone, at right angles to those planes. As a check, the sums were repeated with lines of half as many, and with a Fourier series that is smoother from one line to the next, each time with other random shifts. That changes the given tables of Seebeck coefficients and conductivities by 3% or less, with a coefficient's size taken as at least 86 μV/K and at most 500.", "The highest power factor is sought among the dopings of 10¹⁷ to 10²¹ per cm³ that give the coefficient the carriers' own sign, and leave the Fermi level within 0.5 eV of the gap. At 600 and 900 K it is still rising at one of those limits."]}, "run_times": {"this_property": ["r²SCAN+SOC single point with band energies, 7 runs (20 atoms, 36 k-points): from 24 s (bands at 8 k-points) to 6.6 min (bands at 71 k-points) on 16 vCPUs, summing to 27 min.", "Gaussian-process model of a hybrid's correction to the bands, 4 runs: 2 to 3 s each on 4 vCPUs (Intel Xeon), summing to 9 s.", "HSE06+SOC single point with band energies, 4 runs (20 atoms, 18 k-points, light settings): from 11 min to 19 min (both of those: bands at 12 k-points) on 32 vCPUs, summing to 59 min.", "BoltzTraP2, band interpolation and Boltzmann transport, 3 runs (20 atoms, 22 bands): from 39 s (162 irreducible k-points) to 44 s (293 irreducible k-points) on 4 vCPUs (AMD EPYC), summing to 2.1 min.", "BoltzTraP2, band interpolation and search for valleys (20 atoms, 22 bands, 85 irreducible k-points): 3 s on 4 vCPUs (AMD EPYC).", "Together these used 39 vCPU-hours."]}}